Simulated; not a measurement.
{"material": "LaSi₂ on N-terminated diamond(110)", "family": "contacts to diamond", "design": {"semiconductor": "diamond", "face": "(110)", "contact": "LaSi2", "termination": "N"}, "name": "LaSi₂ on N-terminated diamond(110)", "semiconductor": "diamond", "semiconductor_face": "(110)", "contact": "LaSi2", "contact_structure": "ThSi₂ type", "contact_space_group": "I4_1/amd", "spin": "none, so any magnetic order is left out", "terminating_element": "N", "segregated_element": null, "method": "Periodic cells of alternating semiconductor and contact, each with two interfaces and its own orientation of the contact, which takes the strain. The learned potential PET-MAD chose each cell's endings and arrangement. Our DFT code then relaxed all but the semiconductor's middle in r²SCAN (PAW, 480 eV). A barrier joins r²SCAN's Fermi level to the bulk's HSE06 band edges through the electrostatic potential in that middle, with spin–orbit coupling in the valence edge. It and the interface energy are means of the cell's two interfaces. The interface energy is against the bulk semiconductor and the strained contact, whose strain energy is the learned potential's, at the chemical potentials given, which are in the middle of any range that is left free, and against the pure element for any added atoms. That with no reservoir has each cell at the potentials that favour it least, of those that the two crystals allow. A relaxation has settled once its forces are under 0.12 eV/Å and the next step promises under 0.03 eV, or once they are under 0.35 eV/Å and two steps have gained under 0.03 eV.", "check_against_measurements": {"summary": "This method failed its comparison with measurements on such contacts. Against published hole barriers of 38 contacts on bare or terminated diamond, it was 0.62 eV off (root mean square), and 0.31 eV too high on average. The difference between two contacts or terminations was 0.66 eV off, which ties with the 0.67 eV of predicting none. Compounds and interface energies are unchecked. That comparison came before terminated faces were made to keep their order, and a rerun of most of those cases was no better. The calculated gap is 5.30 eV, against a measured 5.47 (as quoted by Baumann and Nemanich, Journal of Applied Physics 83, 2072, 1998). So these values are this method's, and aren't known to be a real contact's.", "properties": {}}, "notes": ["with one cell, the barrier is that of the arrangement found, and another search could give a different one", "every interface is clean and at 0 K; the search lets the outer 3 to 4 Å of each crystal mix, which for a reactive metal can take up most or all of the contact, as that may be only 11 Å thick", "the search is short and can miss the lowest arrangement, and the barriers have no image lowering or band bending", "the k-mesh is shifted to leave out the zone's centre, so states at a band's very edge aren't sampled; a negative barrier means that the Fermi level lies in the band, and its size is rough", "VASP supplied the band edges' small steps from the k-mesh to the true extrema, and the spin–orbit shift", "each face has one terminating atom for each of its outer atoms, and the search favoured arrangements that keep that layer on it under the contact"], "electron_barrier_eV": 2.26, "hole_barrier_eV": 3.04, "hse06_band_gap_eV": 5.3, "interface_energy_J_per_m2": 4.2, "interface_energy_with_no_reservoir_J_per_m2": 4.67, "values_are": "means over the cells", "cells_without_a_result": 0, "barrier_standard_error_eV": 0.23, "barrier_standard_error_is": "from the difference between a cell's two interfaces", "chemical_potentials_against_the_elements_eV": {"C": 0.0, "La": -1.06, "Si": -0.53}, "cells": [{"contact_face": "(001)", "contact_strains_percent": [-0.4, -6.0], "area_angstrom2": 53.8, "formula": "C192La18N24Si30", "electron_barrier_eV": 2.26, "hole_barrier_eV": 3.04, "interface_energy_J_per_m2": 4.2, "rough_electron_barriers_at_the_semiconductors_upper_and_lower_faces_from_the_field_in_its_middle_eV": [2.48, 2.03], "k_mesh": [6, 2, 1], "largest_force_eV_per_angstrom": 0.271, "relaxation_settled": true, "thickest_mixed_layer_angstrom": 0.0, "contact_atoms": 48, "contact_atoms_over_3.6_angstrom_from_the_semiconductors": 45, "structure_from_the_learned_potential": {"lattice_angstrom": [[2.518, 3.561, 0.0], [-10.071, 7.121, 0.0], [1.132, 1.606, 43.376]], "species": ["Si", "Si", "Si", "Si", "Si", "Si", "La", "La", "La", "N", "N", "N", "N", "N", "N", "N", "N", "N", "N", "N", "N", "C", "C", "C", "C", "C", "C", "C", "C", "C", "C", "C", "C", "C", "C", "C", "C", "C", "C", "C", "C", "C", "C", "C", "C", "C", "C", "C", "C", "C", "C", "C", "C", "C", "C", "C", "C", "C", "C", "C", "C", "C", "C", "C", "C", "C", "C", "C", "C", "C", "C", "C", "C", "C", "C", "C", "C", "C", "C", "C", "C", "C", "C", "C", "C", "C", "C", "C", "C", "C", "C", "C", "C", "C", "C", "C", "C", "C", "C", "C", "C", "C", "C", "C", "C", "C", "C", "C", "C", "C", "C", "C", "C", "C", "C", "C", "C", "C", "C", "C", "C", "C", "C", "C", "C", "C", "C", "C", "C", "C", "C", "C", "C", "C", "C", "C", "C", "C", "C", "C", "C", "C", "C", "C", "C", "C", "C", "C", "C", "C", "C", "C", "C", "C", "C", "C", "C", "C", "C", "C", "C", "C", "C", "C", "C", "C", "C", "C", "C", "C", "C", "C", "C", "C", "C", "C", "C", "C", "C", "C", "C", "C", "C", "C", "C", "C", "C", "C", "C", "C", "C", "C", "C", "C", "C", "C", "C", "C", "C", "C", "C", "C", "C", "C", "C", "C", "C", "C", "C", "C", "C", "C", "C", "N", "N", "N", "N", "N", "N", "N", "N", "N", "N", "N", "N", "La", "La", "La", "Si", "Si", "Si", "Si", "Si", "Si", "La", "La", "La", "Si", "Si", "Si", "Si", "Si", "Si", "La", "La", "La", "Si", "Si", "Si", "Si", "Si", "Si", "La", "La", "La", "Si", "Si", "Si", "Si", "Si", "Si", "La", "La", "La"], "cartesian_positions_angstrom": [[-4.289, 5.969, -15.312], [-7.683, 8.332, -15.294], [-0.917, 3.581, -15.269], [-5.996, 7.171, -14.097], [-2.588, 4.787, -14.072], [0.756, 2.39, -13.998], [-8.836, 6.463, -12.962], [-2.269, 1.912, -12.866], [-5.565, 4.213, -12.857], [-2.128, 3.429, -10.765], [-4.204, 8.173, -10.769], [-4.048, 4.521, -10.747], [-4.712, 3.434, -10.727], [-5.215, 7.224, -10.669], [-1.075, 4.352, -10.652], [-6.471, 8.047, -10.611], [0.167, 3.515, -10.582], [-1.171, 0.861, -10.553], [-7.666, 7.154, -10.556], [-10.053, 7.123, -10.55], [-8.845, 8.026, -10.552], [-3.82, 5.338, -9.552], [-2.464, 6.194, -9.545], [-5.116, 6.26, -9.513], [-6.405, 5.354, -9.511], [-2.404, 2.661, -9.49], [-1.176, 5.301, -9.481], [-6.356, 8.91, -9.384], [-7.618, 6.25, -9.38], [-1.189, 1.763, -9.371], [0.063, 2.66, -9.371], [-7.564, 9.791, -9.358], [1.261, 1.778, -9.358], [-3.778, 4.454, -8.253], [-2.517, 7.104, -8.266], [-3.801, 7.996, -8.251], [-2.489, 3.57, -8.235], [-5.063, 7.104, -8.208], [-1.222, 4.453, -8.193], [-6.314, 8.008, -8.149], [0.026, 3.558, -8.139], [-7.578, 7.12, -8.132], [-1.236, 0.891, -8.121], [-8.813, 8.016, -8.111], [-7.55, 10.681, -8.115], [-3.778, 5.344, -6.97], [-2.512, 6.23, -6.964], [-5.044, 6.216, -6.95], [-6.3, 5.325, -6.952], [-1.247, 5.347, -6.944], [-2.514, 2.686, -6.938], [-7.559, 6.218, -6.897], [-1.256, 1.794, -6.89], [-6.299, 8.893, -6.886], [0.006, 2.676, -6.881], [1.26, 1.785, -6.868], [-7.55, 9.788, -6.872], [-5.035, 3.562, -5.687], [-3.779, 4.456, -5.691], [-3.776, 8.002, -5.685], [-2.525, 3.574, -5.678], [-5.032, 7.111, -5.677], [-1.261, 4.457, -5.666], [-6.288, 7.999, -5.646], [0.002, 3.571, -5.642], [-7.548, 7.114, -5.639], [-1.258, 0.897, -5.64], [-10.072, 7.122, -5.629], [-8.812, 8.003, -5.634], [-2.518, 6.232, -4.413], [-3.776, 5.342, -4.418], [-5.033, 6.227, -4.412], [-6.29, 5.336, -4.411], [-2.523, 2.675, -4.41], [-1.263, 5.345, -4.408], [-1.261, 1.789, -4.395], [-7.548, 6.222, -4.393], [-7.554, 9.785, -4.389], [-6.291, 8.898, -4.393], [-0.0, 2.673, -4.391], [1.258, 1.777, -4.39], [-7.553, 7.121, -3.147], [-6.294, 8.011, -3.147], [-2.518, 7.121, -3.147], [-3.777, 4.451, -3.147], [-5.036, 7.121, -3.147], [-3.777, 8.011, -3.147], [-2.518, 3.561, -3.147], [-1.259, 4.451, -3.147], [-7.553, 10.682, -3.147], [-8.812, 8.011, -3.147], [0.0, 3.561, -3.147], [-1.259, 0.89, -3.147], [-6.294, 8.902, -1.888], [-7.553, 6.231, -1.888], [-3.777, 5.341, -1.888], [-2.518, 6.231, -1.888], [-6.294, 5.341, -1.888], [-5.036, 6.231, -1.888], [-1.259, 5.341, -1.888], [-2.518, 2.67, -1.888], [-8.812, 8.902, -1.888], [-7.553, 9.792, -1.888], [-1.259, 1.78, -1.888], [0.0, 2.67, -1.888], [-7.553, 7.121, -0.629], [-6.294, 8.011, -0.629], [-2.518, 7.121, -0.629], [-3.777, 4.451, -0.629], [-5.036, 7.121, -0.629], [-3.777, 8.011, -0.629], [-2.518, 3.561, -0.629], [-1.259, 4.451, -0.629], [-7.553, 10.682, -0.629], [-8.812, 8.011, -0.629], [0.0, 3.561, -0.629], [1.259, 4.451, -0.629], [-6.294, 8.902, 0.629], [-7.553, 6.231, 0.629], [-3.777, 5.341, 0.629], [-2.518, 6.231, 0.629], [-6.294, 5.341, 0.629], [-5.036, 6.231, 0.629], [-1.259, 5.341, 0.629], [-2.518, 2.67, 0.629], [-8.812, 8.902, 0.629], [-7.553, 9.792, 0.629], [-1.259, 1.78, 0.629], [0.0, 2.67, 0.629], [-7.553, 7.121, 1.888], [-6.294, 8.011, 1.888], [-2.518, 7.121, 1.888], [-3.777, 4.451, 1.888], [-5.036, 7.121, 1.888], [-3.777, 8.011, 1.888], [-2.518, 3.561, 1.888], [-1.259, 4.451, 1.888], [-7.553, 10.682, 1.888], [-8.812, 8.011, 1.888], [0.0, 3.561, 1.888], [1.259, 4.451, 1.888], [-6.294, 8.902, 3.147], [-7.553, 6.231, 3.147], [-3.777, 5.341, 3.147], [-2.518, 6.231, 3.147], [-6.294, 5.341, 3.147], [-5.036, 6.231, 3.147], [-1.259, 5.341, 3.147], [-2.518, 2.67, 3.147], [-8.812, 8.902, 3.147], [-7.553, 9.792, 3.147], [-1.259, 1.78, 3.147], [0.0, 2.67, 3.147], [-6.301, 8.01, 4.398], [-3.78, 8.011, 4.398], [-1.256, 4.451, 4.398], [-2.514, 3.564, 4.399], [-5.039, 7.122, 4.397], [-3.776, 4.45, 4.393], [-7.558, 7.119, 4.399], [-5.038, 3.565, 4.396], [-8.814, 8.008, 4.409], [0.002, 3.562, 4.409], [-0.005, 0.001, 4.412], [-1.26, 0.893, 4.412], [-5.042, 6.225, 5.647], [-7.561, 6.221, 5.647], [-3.776, 5.342, 5.646], [-2.513, 2.67, 5.653], [-6.301, 5.335, 5.654], [-1.253, 5.342, 5.652], [-6.305, 8.898, 5.657], [-2.515, 6.23, 5.647], [-7.564, 9.785, 5.675], [-1.254, 1.782, 5.68], [-8.82, 8.895, 5.679], [0.004, 2.67, 5.678], [-3.766, 4.456, 6.896], [-5.047, 7.113, 6.898], [-2.504, 3.572, 6.903], [-3.778, 7.998, 6.91], [-6.311, 7.998, 6.907], [-5.031, 3.569, 6.904], [-7.564, 7.103, 6.902], [-1.25, 4.466, 6.912], [1.257, 4.451, 6.951], [-8.819, 8.004, 6.952], [0.002, 3.558, 6.954], [-7.56, 10.678, 6.944], [-5.043, 6.217, 8.148], [-7.552, 6.193, 8.146], [-3.777, 5.358, 8.144], [-1.259, 5.384, 8.151], [-2.518, 6.256, 8.167], [-2.508, 2.713, 8.17], [-6.296, 5.318, 8.172], [-6.304, 8.868, 8.169], [-1.259, 1.784, 8.215], [-7.564, 9.788, 8.213], [-0.005, 2.681, 8.258], [-8.816, 8.888, 8.25], [-5.015, 7.071, 9.393], [-3.802, 4.506, 9.39], [-7.543, 7.032, 9.392], [-1.262, 4.54, 9.393], [-6.292, 7.938, 9.414], [-2.525, 3.636, 9.423], [-5.011, 3.581, 9.453], [-3.804, 7.991, 9.452], [-8.751, 7.941, 9.514], [-0.055, 3.627, 9.52], [-7.547, 10.656, 9.516], [-1.263, 0.92, 9.517], [-1.226, 5.473, 10.568], [-7.588, 6.098, 10.562], [-6.282, 8.858, 10.609], [-4.019, 5.296, 10.614], [-4.801, 6.277, 10.613], [-2.533, 2.707, 10.61], [-7.508, 9.64, 10.656], [-1.303, 1.928, 10.668], [-6.583, 5.171, 10.699], [-2.236, 6.398, 10.696], [-8.466, 8.62, 10.756], [-0.342, 2.942, 10.759], [-6.168, 6.955, 12.659], [-2.655, 4.613, 12.661], [0.625, 2.213, 12.763], [-3.148, 7.56, 13.94], [-6.498, 9.887, 13.997], [-2.32, 1.667, 13.994], [-4.819, 8.722, 15.194], [-1.483, 6.391, 15.196], [1.884, 3.995, 15.214], [-7.761, 8.139, 16.326], [-4.411, 5.779, 16.294], [-1.06, 3.418, 16.325], [1.878, 4.002, 17.561], [-4.824, 8.742, 17.55], [-1.491, 6.382, 17.551], [0.627, 2.217, 18.665], [-6.077, 6.958, 18.662], [-2.739, 4.597, 18.661], [0.196, 5.193, 19.878], [-6.507, 9.933, 19.878], [-3.155, 7.563, 19.886], [0.619, 2.224, 21.026], [-6.092, 6.97, 21.031], [-2.737, 4.598, 21.03], [-1.058, 3.409, 22.246], [-7.775, 8.159, 22.242], [-4.414, 5.782, 22.249], [1.873, 4.006, 23.395], [-4.84, 8.754, 23.399], [-1.471, 6.372, 23.4], [-1.052, 3.408, 24.619], [-7.787, 8.166, 24.61], [-4.41, 5.783, 24.609], [0.207, 5.189, 25.739], [-6.532, 9.948, 25.719], [-3.153, 7.566, 25.714], [-2.723, 4.605, 26.953], [0.61, 2.225, 26.976], [-6.107, 6.976, 26.927]]}, "structure_relaxed_in_r2scan": {"lattice_angstrom": [[2.518, 3.561, 0.0], [-10.071, 7.121, 0.0], [1.184, 1.587, 43.341]], "species": ["Si", "Si", "Si", "Si", "Si", "Si", "La", "La", "La", "N", "N", "N", "N", "N", "N", "N", "N", "N", "N", "N", "N", "C", "C", "C", "C", "C", "C", "C", "C", "C", "C", "C", "C", "C", "C", "C", "C", "C", "C", "C", "C", "C", "C", "C", "C", "C", "C", "C", "C", "C", "C", "C", "C", "C", "C", "C", "C", "C", "C", "C", "C", "C", "C", "C", "C", "C", "C", "C", "C", "C", "C", "C", "C", "C", "C", "C", "C", "C", "C", "C", "C", "C", "C", "C", "C", "C", "C", "C", "C", "C", "C", "C", "C", "C", "C", "C", "C", "C", "C", "C", "C", "C", "C", "C", "C", "C", "C", "C", "C", "C", "C", "C", "C", "C", "C", "C", "C", "C", "C", "C", "C", "C", "C", "C", "C", "C", "C", "C", "C", "C", "C", "C", "C", "C", "C", "C", "C", "C", "C", "C", "C", "C", "C", "C", "C", "C", "C", "C", "C", "C", "C", "C", "C", "C", "C", "C", "C", "C", "C", "C", "C", "C", "C", "C", "C", "C", "C", "C", "C", "C", "C", "C", "C", "C", "C", "C", "C", "C", "C", "C", "C", "C", "C", "C", "C", "C", "C", "C", "C", "C", "C", "C", "C", "C", "C", "C", "C", "C", "C", "C", "C", "C", "C", "C", "C", "C", "C", "C", "C", "C", "C", "C", "C", "N", "N", "N", "N", "N", "N", "N", "N", "N", "N", "N", "N", "La", "La", "La", "Si", "Si", "Si", "Si", "Si", "Si", "La", "La", "La", "Si", "Si", "Si", "Si", "Si", "Si", "La", "La", "La", "Si", "Si", "Si", "Si", "Si", "Si", "La", "La", "La", "Si", "Si", "Si", "Si", "Si", "Si", "La", "La", "La"], "cartesian_positions_angstrom": [[-4.337, 5.985, -15.37], [-7.725, 8.35, -15.352], [-0.969, 3.606, -15.334], [-6.036, 7.165, -14.144], [-2.644, 4.818, -14.125], [0.697, 2.417, -14.058], [-8.902, 6.496, -13.024], [-2.307, 1.928, -12.888], [-5.588, 4.228, -12.878], [-2.107, 3.382, -10.783], [-4.207, 8.201, -10.77], [-4.114, 4.577, -10.801], [-4.686, 3.389, -10.794], [-5.18, 7.232, -10.692], [-1.101, 4.328, -10.682], [-6.475, 8.051, -10.629], [0.19, 3.512, -10.581], [-1.162, 0.852, -10.56], [-7.668, 7.166, -10.568], [-10.036, 7.126, -10.56], [-8.845, 8.034, -10.549], [-3.849, 5.344, -9.611], [-2.445, 6.193, -9.602], [-5.116, 6.278, -9.518], [-6.409, 5.363, -9.519], [-2.4, 2.647, -9.514], [-1.179, 5.285, -9.503], [-6.353, 8.902, -9.396], [-7.62, 6.264, -9.383], [-1.187, 1.749, -9.373], [0.063, 2.666, -9.374], [-7.556, 9.799, -9.357], [1.263, 1.777, -9.348], [-3.788, 4.456, -8.288], [-2.514, 7.101, -8.292], [-3.797, 7.996, -8.256], [-2.499, 3.561, -8.252], [-5.068, 7.118, -8.215], [-1.23, 4.446, -8.206], [-6.316, 8.013, -8.148], [0.025, 3.559, -8.138], [-7.577, 7.127, -8.125], [-1.231, 0.883, -8.121], [-8.81, 8.016, -8.102], [-7.547, 10.68, -8.108], [-3.778, 5.339, -6.996], [-2.516, 6.228, -6.992], [-5.038, 6.225, -6.959], [-6.294, 5.326, -6.958], [-1.253, 5.345, -6.956], [-2.517, 2.681, -6.949], [-7.556, 6.22, -6.9], [-1.256, 1.791, -6.899], [-6.3, 8.897, -6.891], [0.002, 2.678, -6.885], [1.258, 1.789, -6.87], [-7.551, 9.791, -6.872], [-5.034, 3.558, -5.709], [-3.78, 4.457, -5.71], [-3.772, 8.004, -5.687], [-2.525, 3.57, -5.686], [-5.032, 7.113, -5.679], [-1.264, 4.46, -5.676], [-6.289, 8.003, -5.653], [-0.002, 3.572, -5.648], [-7.548, 7.115, -5.645], [-1.26, 0.9, -5.645], [-10.071, 7.123, -5.632], [-8.811, 8.012, -5.633], [-2.52, 6.233, -4.425], [-3.778, 5.336, -4.426], [-5.034, 6.225, -4.416], [-6.293, 5.334, -4.412], [-2.519, 2.676, -4.412], [-1.261, 5.345, -4.413], [-1.259, 1.787, -4.399], [-7.55, 6.224, -4.399], [-7.552, 9.789, -4.39], [-6.292, 8.897, -4.398], [-0.003, 2.679, -4.396], [1.257, 1.784, -4.389], [-7.553, 7.121, -3.147], [-6.294, 8.011, -3.147], [-2.518, 7.121, -3.147], [-3.777, 4.451, -3.147], [-5.036, 7.121, -3.147], [-3.777, 8.011, -3.147], [-2.518, 3.561, -3.147], [-1.259, 4.451, -3.147], [-7.553, 10.682, -3.147], [-8.812, 8.011, -3.147], [0.0, 3.561, -3.147], [-1.259, 0.89, -3.147], [-6.294, 8.902, -1.888], [-7.553, 6.231, -1.888], [-3.777, 5.341, -1.888], [-2.518, 6.231, -1.888], [-6.294, 5.341, -1.888], [-5.036, 6.231, -1.888], [-1.259, 5.341, -1.888], [-2.518, 2.67, -1.888], [-8.812, 8.902, -1.888], [-7.553, 9.792, -1.888], [-1.259, 1.78, -1.888], [0.0, 2.67, -1.888], [-7.553, 7.121, -0.629], [-6.294, 8.011, -0.629], [-2.518, 7.121, -0.629], [-3.777, 4.451, -0.629], [-5.036, 7.121, -0.629], [-3.777, 8.011, -0.629], [-2.518, 3.561, -0.629], [-1.259, 4.451, -0.629], [-7.553, 10.682, -0.629], [-8.812, 8.011, -0.629], [0.0, 3.561, -0.629], [1.259, 4.451, -0.629], [-6.294, 8.902, 0.629], [-7.553, 6.231, 0.629], [-3.777, 5.341, 0.629], [-2.518, 6.231, 0.629], [-6.294, 5.341, 0.629], [-5.036, 6.231, 0.629], [-1.259, 5.341, 0.629], [-2.518, 2.67, 0.629], [-8.812, 8.902, 0.629], [-7.553, 9.792, 0.629], [-1.259, 1.78, 0.629], [0.0, 2.67, 0.629], [-7.553, 7.121, 1.888], [-6.294, 8.011, 1.888], [-2.518, 7.121, 1.888], [-3.777, 4.451, 1.888], [-5.036, 7.121, 1.888], [-3.777, 8.011, 1.888], [-2.518, 3.561, 1.888], [-1.259, 4.451, 1.888], [-7.553, 10.682, 1.888], [-8.812, 8.011, 1.888], [0.0, 3.561, 1.888], [1.259, 4.451, 1.888], [-6.294, 8.902, 3.147], [-7.553, 6.231, 3.147], [-3.777, 5.341, 3.147], [-2.518, 6.231, 3.147], [-6.294, 5.341, 3.147], [-5.036, 6.231, 3.147], [-1.259, 5.341, 3.147], [-2.518, 2.67, 3.147], [-8.812, 8.902, 3.147], [-7.553, 9.792, 3.147], [-1.259, 1.78, 3.147], [0.0, 2.67, 3.147], [-6.297, 8.011, 4.402], [-3.777, 8.009, 4.401], [-1.256, 4.45, 4.403], [-2.516, 3.562, 4.402], [-5.037, 7.12, 4.402], [-3.775, 4.453, 4.402], [-7.555, 7.12, 4.404], [-5.033, 3.561, 4.402], [-8.813, 8.01, 4.411], [0.002, 3.559, 4.414], [-0.002, 0.001, 4.411], [-1.259, 0.89, 4.411], [-5.038, 6.227, 5.654], [-7.565, 6.224, 5.656], [-3.774, 5.343, 5.656], [-2.51, 2.676, 5.66], [-6.3, 5.338, 5.658], [-1.248, 5.344, 5.656], [-6.304, 8.893, 5.664], [-2.512, 6.232, 5.658], [-7.556, 9.791, 5.674], [-1.255, 1.782, 5.674], [-8.813, 8.901, 5.679], [0.003, 2.67, 5.682], [-3.773, 4.458, 6.909], [-5.041, 7.112, 6.907], [-2.508, 3.578, 6.909], [-3.778, 7.998, 6.914], [-6.306, 7.99, 6.91], [-5.035, 3.57, 6.915], [-7.561, 7.099, 6.916], [-1.251, 4.468, 6.915], [1.263, 4.455, 6.944], [-8.816, 8.004, 6.947], [0.006, 3.567, 6.949], [-7.556, 10.676, 6.946], [-5.042, 6.215, 8.155], [-7.546, 6.18, 8.154], [-3.773, 5.357, 8.157], [-1.265, 5.388, 8.15], [-2.524, 6.257, 8.178], [-2.51, 2.708, 8.169], [-6.288, 5.31, 8.177], [-6.302, 8.862, 8.168], [-1.253, 1.788, 8.211], [-7.559, 9.783, 8.214], [0.002, 2.681, 8.238], [-8.814, 8.89, 8.238], [-5.009, 7.074, 9.404], [-3.802, 4.494, 9.404], [-7.55, 7.022, 9.397], [-1.254, 4.551, 9.396], [-6.297, 7.947, 9.426], [-2.509, 3.629, 9.423], [-5.006, 3.575, 9.481], [-3.812, 8.0, 9.486], [-8.752, 7.943, 9.507], [-0.052, 3.629, 9.506], [-7.553, 10.653, 9.512], [-1.255, 0.924, 9.514], [-1.188, 5.464, 10.584], [-7.627, 6.112, 10.586], [-6.307, 8.859, 10.619], [-4.019, 5.3, 10.622], [-4.8, 6.272, 10.626], [-2.504, 2.713, 10.614], [-7.537, 9.641, 10.669], [-1.274, 1.931, 10.674], [-6.604, 5.2, 10.732], [-2.212, 6.377, 10.729], [-8.487, 8.608, 10.753], [-0.32, 2.962, 10.751], [-6.175, 6.888, 12.637], [-2.644, 4.684, 12.634], [0.627, 2.222, 12.756], [-3.152, 7.565, 13.996], [-6.513, 9.905, 14.029], [-2.306, 1.665, 14.026], [-4.836, 8.723, 15.263], [-1.468, 6.408, 15.26], [1.883, 4.003, 15.277], [-7.771, 8.143, 16.4], [-4.412, 5.785, 16.383], [-1.052, 3.426, 16.399], [1.882, 4.005, 17.642], [-4.828, 8.751, 17.637], [-1.479, 6.379, 17.636], [0.622, 2.224, 18.688], [-6.089, 6.97, 18.688], [-2.737, 4.599, 18.687], [0.201, 5.193, 19.915], [-6.511, 9.938, 19.916], [-3.154, 7.565, 19.912], [0.618, 2.226, 21.044], [-6.092, 6.972, 21.044], [-2.735, 4.596, 21.043], [-1.057, 3.412, 22.204], [-7.774, 8.161, 22.2], [-4.412, 5.784, 22.198], [1.876, 4.007, 23.332], [-4.837, 8.753, 23.328], [-1.473, 6.376, 23.332], [-1.055, 3.411, 24.564], [-7.782, 8.162, 24.559], [-4.414, 5.786, 24.551], [0.202, 5.192, 25.617], [-6.519, 9.941, 25.604], [-3.154, 7.567, 25.595], [-2.727, 4.604, 26.842], [0.614, 2.224, 26.858], [-6.099, 6.972, 26.827]]}}], "notes_on_the_results": {"notes": ["the search could add or remove atoms at the chemical potentials given, as if from a reservoir, and the interface energy includes what that gained; had the two crystals been their only source, with pure elements left over, the same cells would give 4.67 J/m², or less if those elements reacted in turn"]}, "run_times": ["structure search with the learned potential PET-MAD (264 atoms): 1,000 s on 16 vCPUs (Intel Xeon).", "r²SCAN relaxation in our DFT code (264 atoms): 696 s on 16 vCPUs (Intel Xeon).", "r²SCAN single point in our DFT code (264 atoms): 1,207 s on 16 vCPUs (Intel Xeon)."]}